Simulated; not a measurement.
{"formula": "Li2NpSnSe4", "space_group": "P2/m", "property": "effective masses", "method": {"name": "r²SCAN without spin–orbit coupling or phonons, as the bare bands' conductivity masses, averaged over each edge's carriers at 300 K", "program": "The DFT code and BoltzTraP2 26.3.1", "known_error": "Our tests don't cover masses that fail their checks, or that are from a gap under 0.1 eV."}, "notes": ["Carrier masses, by BoltzTraP2 on the DFT code's bands in r²SCAN without spin–orbit coupling, whose gap is 0.07 eV. They are averaged over the carriers in all of a band edge's valleys at 300 K, with one relaxation time. The figures in these notes are only a guide, and aren't given as values.", "In reality an actinide's 5f bands are much changed by spin–orbit coupling and by correlation, which are left out, so the figures for any edge that is made of them are only a rough guide.", "The remaining notes are on the crystal's structure and ground state.", "A partly filled 5f shell has several states in r²SCAN, and a calculation can end in one that is up to 0.1 eV per atom above the lowest, with another gap and another ranking of the magnetic orders.", "The ground state's moments on neptunium are the spins alone, without the orbital moments that spin–orbit coupling brings. The real moments on neptunium, and their order, may be quite different, or they may vanish.", "r²SCAN puts the filled 5f levels of neptunium too high and the empty ones too low, so the real gap may be much wider than r²SCAN's.", "r²SCAN can choose the wrong magnetic order, or give one to a crystal that really has none."], "caution": "Some of these results are doubtful; see the notes after them.", "values": {"electron_mass_mₑ": null, "hole_mass_mₑ": null}, "structure": {"cell": {"a": 6.828, "b": 4.127, "c": 7.324, "beta": 110.44}, "sites": [["Li", "1a", 0, 0, 0], ["Li", "1f", 0, 0.5, 0.5], ["Np", "1e", 0.5, 0.5, 0], ["Sn", "1g", 0.5, 0, 0.5], ["Se", "2m", 0.2477, 0, 0.7551], ["Se", "2n", 0.2492, 0.5, 0.2306]], "relaxed_in": "r²SCAN", "starting_structure": "a calculated one from the Alexandria database"}, "ground_state": {"method": "r²SCAN", "program": "dft", "energy_above_hull_meV_per_atom": 47, "magnetic_order": "antiferromagnetic"}, "notes_on_the_results": {"notes": ["Electrons: 2.81 mₑ along b, 4.88 at 10° from a and 8.73 at 10° from the normal to the ab plane, with a harmonic mean of 4.44. Their density-of-states mass, with all bands and valleys, is 7.14 mₑ. At the edge's own wavevector, the next band of its spin lies 0.23 eV higher. Among the states within 0.1 eV of the edge, that vertical distance falls to about 0.03 eV.", "Holes: 0.39 mₑ at 7° from the normal to the ab plane, 0.83 along b and 2.89 at 7° from a, with a harmonic mean of 0.73. Their density-of-states mass, with all bands and valleys, is 2.41 mₑ. At the edge's own wavevector, the next band of its spin lies 1.04 eV lower. Among the states within 0.1 eV of the edge, that vertical distance falls to about 0.52 eV.", "The magnetic cell is twice as large as the crystal's primitive cell. That folds the bands, so the next band can be the same one, brought from another wavevector.", "With a gap under 0.1 eV the masses are unsure, since a slight error in the levels could close it, or change a light mass greatly."]}, "run_times": {"this_property": ["r²SCAN single point with band energies, 7 runs (16 atoms, 96 k-points, spin-polarised): from 4.5 min (bands at 2 k-points) to 7.4 min (bands at 320 k-points) on 16 vCPUs (Intel Xeon), summing to 40 min.", "BoltzTraP2, band interpolation and Boltzmann transport (16 atoms, 10 bands, 816 irreducible k-points): 23 s on 4 vCPUs (Intel Xeon).", "Together these used 11 vCPU-hours."]}}